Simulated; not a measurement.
{"formula": "TlCu2OsCl8", "space_group": "P-1", "property": "magnetic ground state among collinear orders", "method": {"name": "r²SCAN+U+rVV10 (U = 3 eV on Cu)", "program": "dft", "known_error": "It can choose the wrong order, or give one to a crystal that really has none, and on three antiferromagnets of divalent Cu in our tests, r²SCAN with a U made the strongest coupling 1.3 to 1.9 times the measured one. Its competing phases and elements may have used any of our builds. Put on one zero, their energies agreed within 0.13 meV per atom in nine of ten, but about one magnetic run in fifty ended in another state."}, "notes": ["The moments are spins alone, and a site's is that within a sphere whose radius is about 0.4 of its atom's shortest bond. That holds only a third to three quarters of a 4d or 5d ion's spin.", "A label such as Cl1 counts that element's sites, in the structure's order.", "The values with spin–orbit coupling rest on a further run, with no atom moved and the spins started along c. All the others leave it out.", "The magnetic orders were compared without spin–orbit coupling, which is strong on Os, and can change which is lowest."], "caution": "Some of these results are doubtful; see the notes after them.", "structure": {"cell": {"a": 5.922, "b": 6.466, "c": 8.047, "alpha": 72.69, "beta": 80.7, "gamma": 85.3}, "sites": [["Tl", "1a", 0, 0, 0], ["Cu", "2i", 0.4741, 0.5241, 0.8115], ["Os", "1g", 0, 0.5, 0.5], ["Cl", "2i", 0.076, 0.5149, 0.7747], ["Cl", "2i", 0.1642, 0.8291, 0.3698], ["Cl", "2i", 0.3501, 0.3135, 0.4619], ["Cl", "2i", 0.5101, 0.7729, 0.9579]], "relaxed_in": "r²SCAN+U+rVV10 (U = 3 eV on Cu)", "starting_structure": "a calculated one from the Alexandria database"}, "values": {"magnetic_order": "antiferromagnetic", "kind_of_order_is_decided_in_this_method": true, "net_moment_μB_per_formula_unit": 0.0, "site_moments_μB": {"Cu": [0.24, -0.24], "Os": [1.22, -1.22], "Cl1": [0.04, -0.04], "Cl2": [0.11, -0.11], "Cl3": [0.07, -0.07], "Cl4": [0.07, -0.07]}, "with_spin_orbit": {"sizes_of_spin_moments_μB": {"Cu": 0.24, "Os": 1.15}}, "without_it_on_the_same_k_points": {"sizes_of_spin_moments_μB": {"Cu": 0.23, "Os": 1.22}}, "list_of_orders": [{"order": "the ground state's order (spins opposed in none of the Os–Os pairs at 5.92 Å, all at 6.48 Å and none at 8.04 Å)", "energy_meV_per_magnetic_atom": -10.5}, {"order": "parallel spins", "energy_meV_per_magnetic_atom": 0}, {"order": "spins opposed in all of the Os–Os pairs at 5.92 Å, none at 6.48 Å and all at 8.04 Å", "energy_meV_per_magnetic_atom": 14.7}, {"order": "spins opposed in all of the Os–Os pairs at 5.92 Å, all at 6.48 Å and all at 8.04 Å", "energy_meV_per_magnetic_atom": 16.7}]}, "ground_state": {"method": "r²SCAN+U+rVV10", "program": "dft", "energy_above_hull_meV_per_atom": 40}, "notes_on_the_results": {"notes": ["By their coarse meshes of k-points, the list's energies can be several meV off.", "Spins are parallel out to 5.92 Å, and opposed in all of the Os–Os pairs at 6.47 Å and in none at 8.05 Å. The spins form alternating (010) layers, 6.2 Å apart.", "This is the lowest state found from 24 collinear starts. The list's distances and energies, per Os, are from rougher runs with fewer k-points, on the structure relaxed from parallel spins. With the two compared states relaxed and with the full k-points, this state lies 10.4 meV per Os below parallel spins. The list leaves out further states, from +23 up.", "The electrons with a U may settle in several states, and this is the lowest that a search found in this cell.", "The crystal comes out as a metal with its U, which suits insulators: a U favours moments, and an order of charges or orbitals that would open a gap can be missed.", "Spin–orbit coupling takes the ground state's density of states at the Fermi level from 0.18 to 0.22 per eV per atom."]}}